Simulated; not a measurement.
{"material": "amorphous Ga₃₈Sn₃₃In₂₉ oxide", "nominal_atomic_percent": {"Ga": 14.26, "In": 10.88, "O": 62.48, "Sn": 12.38}, "how_its_cells_were_made": "The learned potential PET-MAD-S 1.6 cooled 6 melts of about 101 atoms (starting temperature 3300 to 3800 K) at 74 to 84 K/ps, with its pressure corrected to DFT's, to 45% of their starting temperature, and then to 300 K in a few ps. VASP, in r²SCAN+rVV10 without spin, then relaxed each glass's atoms and volume at 0 K. Springs kept the hot anions from pairing. So fast a quench leaves more disorder than a real glass has, and the composition may really crystallise or unmix.", "cell": "Number 1 of 6. One cell's values scatter about the glass's.", "atoms_in_the_cell": {"Ga": 15, "In": 11, "O": 65, "Sn": 13}, "structure": {"method": "A learned potential's quench, last relaxed in r²SCAN+rVV10 by our DFT code.", "cubic_cell_side_angstrom": 10.874, "positions_angstrom": {"Ga": [[6.55, 5.16, 9.45], [4.22, 6.31, 0.46], [10.06, 5.57, 7.25], [4.45, 5.03, 3.26], [4.04, 7.54, 5.36], [10.2, 4.35, 10.68], [3.43, 10.45, 9.92], [4.3, 7.34, 8.65], [1.47, 10.76, 1.56], [6.65, 7.04, 2.41], [0.14, 0.85, 4.09], [5.02, 2.42, 9.47], [8.38, 3.1, 8.86], [1.58, 8.31, 7.16], [6.18, 9.11, 10.72]], "In": [[10.43, 0.68, 7.55], [7.05, 0.18, 7.73], [9.67, 1.37, 0.51], [6.96, 5.8, 5.62], [8.9, 3.07, 5.73], [5.53, 2.36, 4.79], [8.9, 7.15, 10.83], [3.2, 10.15, 4.05], [9.53, 5.37, 3.03], [7.58, 0.97, 2.98], [1.9, 2.47, 9.35]], "O": [[1.47, 4.05, 10.77], [10.12, 7.59, 2.99], [0.99, 2.57, 3.85], [5.05, 7.7, 10.42], [5.72, 10.65, 6.08], [8.64, 6.66, 6.66], [10.32, 8.76, 0.64], [8.3, 10.82, 1.22], [9.62, 8.05, 9.03], [3.78, 1.54, 5.79], [3.21, 3.92, 2.45], [2.99, 9.16, 6.12], [10.31, 3.87, 1.68], [10.62, 6.12, 0.42], [2.57, 0.48, 8.47], [2.46, 7.06, 4.27], [4.8, 5.86, 4.9], [5.48, 5.88, 8.11], [4.89, 6.53, 2.21], [6.51, 3.36, 8.87], [7.46, 6.75, 9.44], [8.02, 9.93, 3.76], [0.46, 9.7, 7.6], [0.57, 6.92, 6.48], [5.9, 2.28, 0.39], [8.21, 4.38, 10.47], [0.8, 5.44, 3.25], [10.1, 1.36, 5.55], [7.38, 8.32, 1.2], [4.86, 10.33, 0.37], [5.56, 4.96, 0.16], [7.85, 5.74, 1.78], [8.26, 2.53, 1.83], [0.89, 1.64, 0.99], [10.0, 2.72, 9.81], [1.62, 0.31, 5.06], [1.85, 9.98, 10.8], [8.3, 4.63, 4.48], [3.34, 6.71, 6.99], [5.83, 3.81, 3.04], [8.17, 9.6, 6.63], [5.82, 3.9, 6.16], [3.68, 3.36, 8.44], [5.48, 0.92, 3.15], [10.76, 4.47, 5.83], [1.87, 9.22, 2.67], [2.94, 0.67, 2.45], [10.6, 10.81, 2.61], [4.09, 9.22, 8.57], [3.37, 5.94, 9.63], [8.52, 1.57, 7.77], [10.24, 0.21, 9.64], [1.56, 7.87, 9.06], [6.14, 7.78, 6.55], [2.35, 6.71, 0.99], [4.84, 8.85, 4.21], [0.05, 5.22, 8.87], [5.25, 0.85, 8.51], [7.48, 1.77, 4.9], [7.22, 7.36, 4.09], [7.11, 9.5, 9.2], [8.7, 4.23, 7.46], [0.94, 2.32, 7.47], [2.72, 4.18, 5.72], [3.5, 1.64, 10.58]], "Sn": [[1.37, 5.62, 5.21], [9.18, 9.29, 2.23], [0.21, 9.31, 9.65], [1.89, 2.29, 5.71], [6.75, 9.11, 5.12], [1.27, 7.36, 2.53], [6.92, 3.89, 1.27], [3.98, 10.76, 7.15], [1.36, 3.43, 1.97], [4.56, 1.21, 1.4], [4.23, 4.73, 7.05], [1.44, 6.1, 10.05], [7.92, 8.04, 7.92]]}}, "density": {"method": "The volume that VASP's r²SCAN+rVV10 gave after the learned potential's quench.", "known_error": "It was 4% from the measured density (root mean square) in 45 oxide glasses and dense films.", "g_per_cm3": 6.32}, "thermal_conductivity": {"method": "Calculated by the harmonic theory of Allen and Feldman, in r²SCAN+rVV10 without spin, by our plane-wave PAW DFT code. That relaxed the cell's atoms again at its volume, to 0.003 eV/Å, and found its force constants by perturbation theory, at 500 eV and Γ. They were interpolated to 4×4×4 wavevectors, with the long-ranged forces of the Born charges. A mode's diffusivity sums its couplings to the others by the heat flux, and we gave that sum's delta function a Gaussian's standard deviation of 1 meV, which is four spacings of the lower half of the modes. The modes have Bose–Einstein statistics, and the structure is frozen at every temperature. Anharmonicity, the long free paths of sound waves, any electrons' heat and a film's interfaces are left out.", "known_error": "It usually reads low, and it failed its check on films. For about 55 bulk oxide glasses at room temperature, it gave a median 0.8 of the measured value, and 0.65 to 1.1 for eight in ten. About a quarter of those were measured as diffusivities, which we multiplied by our own heat capacities. For 19 oxide and nitride films the median was 0.8 too, but that range was 0.5 to 1.6, and it predicted the changes between one laboratory's films no better than assuming none. In–Zn and In–Ga–Zn oxides read 0.45 to 0.75, and no oxide of Hf or Zr could be checked. Other temperatures are nearly unchecked, and the cold values can be much lower still, as Si₃N₄'s was at 100 K.", "at_300_k_w_per_m_k": 0.839, "along_x_y_and_z_at_300_k_w_per_m_k": [0.867, 0.864, 0.786], "by_temperature_w_per_m_k": {"100 K": 0.448, "150 K": 0.601, "200 K": 0.709, "250 K": 0.785, "300 K": 0.839, "400 K": 0.905, "500 K": 0.941, "600 K": 0.963}}, "dielectric_response": {"method": "Perturbation theory in r²SCAN+rVV10 by our DFT code, on a shifted 2×2×2 mesh, with the ions' part from the harmonic modes at Γ. One soft mode can dominate that part in a cell.", "known_error": "These weren't themselves checked against measurements. In 356 oxide cells both constants were a median 2% above those of a method in VASP, whose static constant erred by about 25% against measured oxides. That one was 1.6 to 1.8 times too high for five of nine films with much La or Zr, and only 0.4 to 0.6 of the four highest measured constants, those of Nb₂O₅, SrTa₂O₆, LaLuO₃ and a bismuth borate.", "electronic_dielectric_constant": 4.21, "static_dielectric_constant": 15.1, "mean_born_charges_e": {"Ga": 3.06, "In": 3.33, "O": -2.08, "Sn": 4.04}}, "run_times": ["r²SCAN+rVV10 relaxation, perturbation theory with a field and Allen–Feldman sums in our DFT code (104 atoms): 726 s on 16 vCPUs (AMD EPYC)."]}